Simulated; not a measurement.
{"formula": "BaSe", "space_group": "Fm-3m", "property": "the optical frequencies, with the atoms that move in each", "method": {"name": "lattice dynamics at Γ, starting from the crystal as relaxed in HSE06+D3", "program": "our DFT code", "run_in": "HSE06+D3", "as_run": ["Our DFT code calculated the vibrations at Γ by perturbation theory in HSE06+D3, for the relaxed crystal."], "in_general": "The harmonic frequencies at the zone centre of the primitive cell are calculated in the ground state's own method and magnetic order, for a metal or an insulator. They leave out the longitudinal shift, anharmonicity and the rest of the zone, so they can't show that a crystal is stable. Against 15 or more crystals' measurements, r²SCAN's and HSE06's highest frequency was typically 2 or 3% off, more if soft. Our DFT code gives the force constants, or VASP the forces on displaced atoms, from which our own scripts take them. The scripts impose the crystal's symmetry and the acoustic sum rule, and find the modes."}, "notes": ["Our DFT code calculated the vibrations at Γ by perturbation theory in HSE06+D3, for the relaxed crystal."], "values": {"lowest_optical_vibration_at_Γ_in_cm⁻¹": 117, "highest_vibration_at_Γ_without_the_longitudinal_shift_in_cm⁻¹": 117}, "structure": {"cell": {"a": 6.524}, "sites": [["Ba", "4a", 0, 0, 0], ["Se", "4b", 0.5, 0.5, 0.5]], "relaxed_in": "HSE06+D3", "starting_structure": "a measured one from the Crystallography Open Database"}, "notes_on_the_results": {"notes": ["Optical vibrations at Γ in cm⁻¹: 117 (×3). Its kinetic energy is 63% Se and 37% Ba. In a polar crystal these are the transverse frequencies.", "Each element's frequency in cm⁻¹, if one of its atoms moved in every primitive cell, all in step, with the other atoms held, as a root mean square over sites and directions: Ba 70 and Se 93. The root mean square of all the frequencies at Γ, with the three acoustic ones as zero, is 82 cm⁻¹."]}, "run_times": {"this_calculation": ["Our DFT code, HSE06+D3 DFPT Γ-point phonons with their ground state (2 atoms, 6×6×6 k-mesh): 26 s on 16 vCPUs (Intel Xeon)."]}}